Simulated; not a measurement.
{"kind": "a ferroelectric domain wall's energy and its barrier to moving", "material": "BaTiO₃", "phase": "the tetragonal perovskite (P4mm), whose non-polar parent is cubic", "condition": "a bulk crystal with a and b held at SrTiO₃'s measured lattice constant (doi:10.1007/s002690000103) and c relaxed, as in an epitaxial film", "wall": "180° wall on (110)", "method": "Plane-wave PAW DFT at 0 K, with no applied field and no zero-point energy, in our DFT code, whose builds are named with the runs below. The main method is r²SCAN+rVV10, on whose forces the structures were relaxed. The periodic cell has 55 sites and two walls, and is 30 Å long. Its first two vectors are the single domain's, and its third was free, under that domain's own stress, so that the energies are enthalpies. The two domains were joined at a plane and relaxed, from 2 starts. The learned potential PET-MAD then relaxed 15 shaken or shifted copies of one wall, and found no other low form that passed our tests. The step is a climbing elastic band of 5 images, on which one wall moves by 2.76 Å to its next like place, everywhere at once. PET-MAD relaxed 2 starting paths, and DFT 1 of them, with steps that the potential proposed. All that was done again in r²SCAN and PBEsol, each from its own relaxed crystal. The values in LDA and HSE06 are single points on the main method's structures, which tend to agree better than separate relaxations would. In one test such points' barriers in the LDA and HSE06 changed by 15 mJ/m² with the cell's length, or about a fifth of a typical 180° wall's. Our DFT code's energies are on a 6×4×1 k-mesh through Γ, where the relaxations had it shifted, at a cutoff of 540 eV (510 in HSE06). Its search for lower electronic states was on for each of those points, which were closed shells, without spin. A real wall moves far more easily, by small nuclei and with the help of heat.", "numerical_checks": "In a few early wurtzites and PbTiO₃, VASP's wall energies and barriers on the same structures lay within 3% of these. In 19 walls a search three times as wide changed no energy by over 0.1%, and lowered no barrier by over 3.4 mJ/m² (7%). In short cells of 17 wurtzites and PbTiO₃ the RPA's wall energies lay 3 to 14% over r²SCAN's, and its barriers within 9%. In AgI, CuI and CuBr its energies were 25 to 290% higher, and its barriers up to 41%. In nine fluorites its energies lay within 3%, but for the Pbca wall's, which were about 10 mJ/m² (35 to 71%) lower, and its barriers were up to 54% higher. In longer cells GaN's values moved by under 1%, and the energy and barrier of PbTiO₃'s 90° wall by 1.5 and 11%.", "series": ["Domain walls in BaTiO₃, a bulk crystal with a and b held at SrTiO₃'s measured lattice constant (doi:10.1007/s002690000103) and c relaxed, as in an epitaxial film, changing the wall"], "lab_check": "No measured barrier or binding energy was found, nor any directly measured wall energy, so those are unchecked. The check on walls' widths was missed. In the main method PbTiO₃'s 90° wall has a width 2ξ of 3.5 Å, against 10 to 15 Å imaged at room temperature (65 to 77% less), and its energy of 70 mJ/m² is 40% above an estimate from those images (both as quoted in arXiv:cond-mat/0109257). Its 180° wall on SrTiO₃'s lattice goes from −90% to +90% in 1.4 cells, against 2 to 3 (arXiv:2209.01912). BaTiO₃'s 90° wall couldn't be compared, since its unstrained tetragonal phase is unstable at 0 K. PbTiO₃'s c/a is 1.086 in the main method and 1.167 in plain r²SCAN, against 1.064 at room temperature (2 and 10% more; doi:10.1107/S2052520616005114). Fe paired with an oxygen vacancy pins walls more than Nb does, as the hardening of PZT suggests (PMC5458888).", "wall_energy_mJ_per_m2": {"r²SCAN+rVV10": 21.3, "r²SCAN": 29.0, "PBEsol": 19.5, "LDA": 24.2, "HSE06": 23.3}, "barrier_to_one_step_mJ_per_m2": {"r²SCAN+rVV10": 53.3, "r²SCAN": 93.5, "PBEsol": 39.3, "LDA": 63.2, "HSE06": 73.5}, "agreement": "The methods agree on the sign of the wall's energy, and span 33% of the largest value. The methods agree on the sign of the barrier, and span 58% of the largest value.", "frame": "The wall lies in the xy plane, with the domain A above it and B below, and a step moves it upwards, so that B grows. From the non-polar parent, A's cations are shifted against its anions towards +x, and B's towards −x, and at a 90° wall both towards +z as well. A row is a line of atoms along x.", "in_r²SCAN+rVV10": {"single_domain": {"lattice_Å": {"a": 3.905, "c": 4.159}, "tensile_stress_GPa": {"a": -4.9, "c": 0.0}, "change_of_polarisation_as_the_wall_passes_by_Berry_phases_µC_per_cm2": 86.8}, "expansion_across_the_wall_pm": 0, "offset_of_A's_Ti_lattice_from_B's_along_x_and_y_pm": [27, 0], "width_2ξ_of_a_tanh_profile_Å": 3.1, "largest_polar_shift_along_y_in_the_wall_Å": 0.0, "rows_across_the_wall": {"columns": "element, height above the wall (Å), shift along x (Å) from the middle of its 12 or 6 oxygens", "rows": ["Ba -6.9 -0.129", "Ti -6.9 -0.209", "Ba -4.1 -0.130", "Ti -4.1 -0.207", "Ba -1.4 -0.065", "Ti -1.4 -0.192", "Ba 1.4 0.066", "Ti 1.4 0.192", "Ba 4.1 0.130", "Ti 4.1 0.207", "Ba 6.9 0.130", "Ti 6.9 0.209"]}, "bonds_and_charges": {"about": "An ion's neighbours are the counter-ions within 1.27 times the mean of its three shortest bonds.", "in_a_domain": {"Ba": {"ions_by_number_of_neighbours": {"12": 1}, "shortest_mean_longest_bond_Å": [2.767, 2.825, 2.931], "least_and_most_Bader_charge": [1.57, 1.57]}, "Ti": {"ions_by_number_of_neighbours": {"6": 1}, "shortest_mean_longest_bond_Å": [1.823, 2.001, 2.336], "least_and_most_Bader_charge": [2.29, 2.29]}, "O": {"least_and_most_Bader_charge": [-1.3, -1.27]}}, "within_2.9_Å_of_the_wall": {"O": {"least_and_most_Bader_charge": [-1.3, -1.27]}, "Ba": {"ions_by_number_of_neighbours": {"12": 2}, "shortest_mean_longest_bond_Å": [2.765, 2.824, 2.91], "least_and_most_Bader_charge": [1.57, 1.57]}, "Ti": {"ions_by_number_of_neighbours": {"6": 2}, "shortest_mean_longest_bond_Å": [1.832, 2.0, 2.327], "least_and_most_Bader_charge": [2.3, 2.3]}}, "the_same_at_the_top_of_the_step": {"Ba": {"ions_by_number_of_neighbours": {"12": 3}, "shortest_mean_longest_bond_Å": [2.747, 2.823, 2.927], "least_and_most_Bader_charge": [1.57, 1.57]}, "Ti": {"ions_by_number_of_neighbours": {"6": 3}, "shortest_mean_longest_bond_Å": [1.827, 1.998, 2.332], "least_and_most_Bader_charge": [2.29, 2.32]}, "O": {"least_and_most_Bader_charge": [-1.33, -1.27]}}}, "step": {"wall's_area_in_the_cell_Å2": 23.0, "images'_energies_meV": [0, 9, 47, 76, 61, 20, 0], "share_of_the_step's_dipole_by_formal_charges": [0.0, 0.13, 0.3, 0.5, 0.64, 0.81, 1.0], "furthest_move": "Ti, by 0.28 Å"}}, "in_r²SCAN": {"lattice_Å": {"a": 3.905, "c": 4.233}, "tensile_stress_GPa": {"a": -4.7, "c": 0.0}, "change_of_polarisation_as_the_wall_passes_by_Berry_phases_µC_per_cm2": 99.5, "width_2ξ_Å": 3.1}, "in_PBEsol": {"lattice_Å": {"a": 3.905, "c": 4.12}, "tensile_stress_GPa": {"a": -3.9, "c": 0.0}, "change_of_polarisation_as_the_wall_passes_by_Berry_phases_µC_per_cm2": 83.7, "width_2ξ_Å": 3.1}, "band_edges": {"about": "On the k-mesh, with the potentials lined up in the middles of the domains.", "r²SCAN+rVV10": {"gap_of_a_single_domain_eV": 2.321, "gap_of_the_cell_with_walls_eV": 2.308, "shifts_of_its_valence_and_conduction_edges_eV": [0.0, -0.01]}, "HSE06": {"gap_of_a_single_domain_eV": 3.42, "gap_of_the_cell_with_walls_eV": 3.405, "shifts_of_its_valence_and_conduction_edges_eV": [0.0, -0.01]}}, "structure_in_r²SCAN+rVV10": {"about": "The atoms within 5.5 Å of the plane where the domains were joined, in Å.", "cell": [[4.159, 0.0, 0.0], [0.0, 5.523, 0.0], [0.0, 2.761, 30.383]], "atoms": ["Ba -0.071 2.637 -4.141", "Ti 1.933 -0.125 -4.142", "O 0.108 -0.125 -4.141", "O 2.114 4.019 -2.760", "O 2.114 1.255 -2.760", "Ba -0.043 -0.125 -1.377", "Ti 1.928 2.637 -1.382", "O 0.096 2.637 -1.385", "O 2.068 1.256 0.002", "O 2.068 4.018 0.002", "Ba 0.020 2.637 1.381", "Ti 2.209 5.398 1.387", "O -0.118 5.398 1.390", "O 2.023 4.017 2.765", "O 2.023 1.257 2.765", "Ba 0.048 5.398 4.146", "Ti 2.204 2.637 4.146", "O -0.131 2.637 4.146"]}, "run_times": ["r²SCAN+rVV10 relaxation of the unit cell in our DFT code, with starts or steps proposed by the learned potential PET-MAD, and its Berry phases, 2 runs (5 atoms): 30 to 33 s each on 8 vCPUs (AMD EPYC).", "r²SCAN+rVV10 relaxations and elastic bands of a clean wall in our DFT code, with starts or steps proposed by the learned potential PET-MAD (55 atoms): 657 s on 8 vCPUs (AMD EPYC).", "r²SCAN+rVV10 single points in our DFT code, with a search for lower electronic states (55 atoms): 322 s on 8 vCPUs (AMD EPYC).", "LDA single points in our DFT code, with a search for lower electronic states (55 atoms): 61 s on 8 vCPUs (AMD EPYC).", "HSE06 single points in our DFT code, with a search for lower electronic states (55 atoms): 42 s on one H200.", "r²SCAN relaxation of the unit cell in our DFT code, with starts or steps proposed by the learned potential PET-MAD, and its Berry phases, 2 runs (5 atoms): 32 to 33 s each on 8 vCPUs (AMD EPYC).", "r²SCAN relaxations and elastic bands of a clean wall in our DFT code, with starts or steps proposed by the learned potential PET-MAD (55 atoms): 644 s on 8 vCPUs (AMD EPYC).", "r²SCAN single points in our DFT code, with a search for lower electronic states (55 atoms): 262 s on 8 vCPUs (AMD EPYC).", "PBEsol relaxation of the unit cell in our DFT code, with starts or steps proposed by the learned potential PET-MAD, and its Berry phases, 2 runs (5 atoms): 30 to 43 s each on 8 vCPUs (AMD EPYC).", "PBEsol relaxations and elastic bands of a clean wall in our DFT code, with starts or steps proposed by the learned potential PET-MAD (55 atoms): 531 s on 8 vCPUs (AMD EPYC).", "PBEsol single points in our DFT code, with a search for lower electronic states (55 atoms): 58 s on 8 vCPUs (AMD EPYC)."]}